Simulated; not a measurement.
{"formula": "Y2ZnAl2", "space_group": "Immm", "property": "electric field gradients and quadrupole couplings", "method": {"name": "r²SCAN", "program": "dft", "known_error": "In our tests on 74 crystals, none a known magnet or with a U, 83 quadrupole couplings lay typically 10% from the measured ones, but small ones can be far off, and in four salts with nearly degenerate d orbitals Fe's Mössbauer splittings were mostly 1.6 to 3 times too large."}, "notes": ["The gradients are for atoms at rest. Vzz is the tensor's principal value of largest size. A coupling is the size of eQVzz/h, for the isotope's tabulated quadrupole moment Q (Stone, IAEA, INDC(NDS)-0833, 2021).", "The gradients are those of the magnetic state, whose order, uneven filling of the orbitals or slight distortion can give a site a gradient or an asymmetry that the structure's symmetry forbids. Where it makes a site's atoms differ, the largest is given. An NQR line leaves out the hyperfine field of that order, which would split it."], "caution": "Some of these results are doubtful; see the notes after them.", "values": {"sites": {"Y": {"Vzz_1e21_V_per_m2": 1.49, "asymmetry": 0.98}, "Zn": {"Vzz_1e21_V_per_m2": 1.67, "asymmetry": 0.97, "isotope": "67Zn", "quadrupole_coupling_size_MHz": 4.92, "highest_NQR_line_MHz": 1.31}, "Al": {"Vzz_1e21_V_per_m2": -1.66, "asymmetry": 0.5, "Vzz_axis": "along c", "isotope": "27Al", "quadrupole_coupling_size_MHz": 5.87, "highest_NQR_line_MHz": 1.69}}}, "structure": {"cell": {"a": 4.158, "b": 5.699, "c": 9.388}, "sites": [["Y", "4i", 0, 0, 0.295], ["Zn", "2b", 0, 0.5, 0.5], ["Al", "4g", 0, 0.2603, 0]], "relaxed_in": "r²SCAN", "starting_structure": "a calculated one from the Alexandria database"}, "ground_state": {"method": "r²SCAN", "program": "dft", "energy_above_hull_meV_per_atom": 81, "magnetic_order": "ferromagnetic"}, "notes_on_the_results": {"notes": ["By Löwdin's projections, Al's p orbital along the axis of Vzz holds 1.03 electrons, and the two across it 0.86 each on average. These counts move charge from anions to cations, so they compare only between sites with like neighbours, and to about 0.03 electron. In our tests an imbalance of under 0.2 electron followed the gradient poorly.", "At Y and Zn, a coarser mesh of k-points may change the gradient by up to a quarter, or by 0.04 × 10²¹ V/m² where it is small.", "Where the asymmetry is near 1, Vzz's sign and axis say little.", "The remaining notes are on the crystal's structure and ground state.", "The crystal lies 81 meV per atom above another structure of this formula, one from Alexandria in space group C2/m.", "DFT often gives a metal weak moments that the real one lacks, so this one's may not be real."]}, "run_times": {"this_property": ["r²SCAN single point with electric field gradients, 2 runs (5 atoms, spin-polarised): 31 s (1,944 k-points) and 85 s (3,645 k-points) on 16 vCPUs (Intel Xeon).", "r²SCAN single point (5 atoms, 864 k-points, spin-polarised): 1.8 min on 4 vCPUs (Intel Xeon).", "Together these used 38 vCPU-minutes."]}}